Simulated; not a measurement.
{"formula": "ScAlSi", "space_group": "P-62m", "property": "relaxed structure and formation energy", "method": {"name": "r²SCAN", "program": "dft", "known_error": "On alloys and other crystals with few anions or none in our tests, it missed measured formation enthalpies by 0.05 eV per atom and volumes by 1.5% on average. Its competing phases and elements may have used any of our builds. Put on one zero, their energies agreed within 0.13 meV per atom in nine of ten, but about one magnetic run in fifty ended in another state."}, "notes": ["A learned potential took the relaxation's first steps, and DFT finished it. No distortion of lower symmetry was looked for, except any that an order of spins or orbitals brings, so the crystal may be unstable against one.", "The hull is built from a list of measured and predicted phases of these elements, in the same method. Most of those were relaxed by a learned potential and then loosely by DFT, which in a few left the potential's cell as it was.", "In our tests the cohesive energies of 22 transition metals missed by 0.4 eV per atom on average, and a compound carries its elements' errors in proportion.", "The states at the Fermi level are averaged over about 0.1 eV.", "A label such as Si1 counts that element's sites, in the structure's order.", "The formation energy is relative to hcp Sc (ferromagnetic in r²SCAN, unlike the real metal; the moments lower that metal by about 40 meV per Sc atom), fcc Al and diamond Si."], "values": {"formation_energy_eV_per_atom": -0.567, "energy_above_hull_meV_per_atom": 54, "cohesive_energy_eV_per_atom": 4.66, "band_gap_eV": 0.0, "states_at_fermi_level_per_eV_per_atom": 0.38, "unenhanced_sommerfeld_coefficient_mJ_per_K2_per_mol_of_atoms": 0.9, "density_g_per_cm3": 3.25, "volume_Å3_per_atom": 17.06, "magnetic_order": "none", "dimensions_of_bonding": 3, "is_polar": false, "nearest_neighbours_Å": {"Al–Si": 2.55, "Sc–Si": 2.64}, "neighbours": {"Sc": "5 Si (1 at 2.64 and 4 at 2.85 Å), 6 Al (4 at 3.02 and 2 at 3.06 Å) and 4 Sc at 3.63 Å", "Al": "4 Si (2 at 2.55 and 2 at 2.61 Å), 6 Sc (4 at 3.02 and 2 at 3.06 Å) and 2 Al at 3.05 Å [distorted cuboctahedron]", "Si1": "6 Al at 2.61 Å and 3 Sc at 2.64 Å", "Si2": "3 Al at 2.55 Å and 6 Sc at 2.85 Å"}, "shortest_distances_of_other_pairs_Å": {"Si–Si": 3.86}, "lowest_mixture_of_other_formulas": [{"formula": "Sc2Al3Si2", "space_group": "C2/m", "share_of_atoms": 0.583, "formation_energy_eV_per_atom": -0.537, "structure_is_by_analogy": true}, {"formula": "Sc2AlSi2", "space_group": "P4/mbm", "share_of_atoms": 0.417, "formation_energy_eV_per_atom": -0.739, "structure_is_from": "the Materials Project"}], "energy_above_that_mixture_meV_per_atom": 54}, "structure": {"cell": {"a": 6.78, "c": 3.857}, "sites": [["Sc", "3f", 0.3898, 0, 0], ["Al", "3g", 0.7405, 0, 0.5], ["Si", "1a", 0, 0, 0], ["Si", "2d", "1/3", "2/3", 0.5]], "relaxed_in": "r²SCAN", "before_relaxation": {"source": "a calculated one from the Open Quantum Materials Database", "space_group": "P-62m", "cell": {"a": 6.815, "c": 3.847}, "sites": [["Sc", "3f", 0.3899, 0, 0], ["Al", "3g", 0.7391, 0, 0.5], ["Si", "1a", 0, 0, 0], ["Si", "2d", "1/3", "2/3", 0.5]]}}, "notes_on_the_results": {"notes": ["Another structure of this formula, one built by analogy with a form of ScAlGe, in space group Cmcm, lies 43 meV per atom below the crystal. That structure has a formation energy of −0.610 eV per atom and 17.2 Å³ per atom, and is listed with 6 atoms in its primitive cell. On its own mesh of k-points, that structure's gap is zero in r²SCAN.", "No lower state came from starting with parallel or opposed spins."]}, "run_times": {"relaxation_and_ground_state": ["The learned potential PET-MAD, first guess at the structure, which DFT may not use (9 atoms): 8 s on 4 vCPUs (AMD EPYC).", "r²SCAN single point, 11 runs: from 7 s (9 atoms, 270 k-points, light settings) to 23 s (9 atoms, 243 k-points, spin-polarised, light settings) on 4 vCPUs, summing to 2.6 min.", "r²SCAN single point, 3 runs (18 atoms, spin-polarised, light settings): from 12 s (162 k-points) to 14 s (180 k-points) on 16 vCPUs (Intel Xeon), summing to 38 s.", "r²SCAN relaxation (9 atoms, 360 k-points, 5 steps): 18 s on 4 vCPUs (Intel Xeon).", "r²SCAN single point with band energies (9 atoms, 360 k-points, bands at 144 k-points): 9 s on 16 vCPUs (Intel Xeon).", "Together these used 25 vCPU-minutes."]}}